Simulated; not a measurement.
{"material": "amorphous Ca₀.₈Nb₀.₂O₁.₁₁N₀.₁₂ on 4H-SiC", "family": "amorphous insulators on GaN and silicon carbide", "design": {"channel": "4H-SiC", "host": "Ca", "guest": "Nb", "share": 0.2, "nitrogen": 0.1}, "what": "one periodic stack of amorphous Ca₀.₈Nb₀.₂O₁.₁₁N₀.₁₂ and 4H-SiC(0001), with two interfaces", "formula": "Ca36Nb9C120H24N7O60Si120", "method": "Quenched from the melt with the learned potential PET-MAD, and partly relaxed in r²SCAN with the channel's inner planes held. The barriers use this stack's line-up, HSE06 edges for the channel, and dielectric-dependent PBE0 edges for the vibrating glass. The channel is two mirrored halves, whose backs are capped with hydrogen and face each other across a gap.", "check_against_measurements": {"summary": "Barriers for holes were compared with 18 photoemission values from three groups, mostly of simple oxides on GaN. A change of insulator within one group's values was 0.63 eV off, against 1.03 eV for predicting no change, but among the metal oxides alone it was hardly better than predicting no change. Barriers for electrons failed the same check (1.6 eV off, no better than no change), and oxynitrides, the interface's own dipole and the other properties are unchecked.", "properties": {"barrier for holes": {"bar": "missed, with an error in a change of 0.63 eV, where 0.5 was allowed and predicting no change gives 1.03", "least_change_taken_as_resolved": "0.65 eV"}}, "failed": {"barrier for electrons": "an error in a change of 1.63 eV, against a bar of 0.50 and 1.60 for predicting no change"}}, "known_limit": "Against 12 measured cases on GaN and SiC, ten of this method's conduction edges were within about 0.8 eV, as often high as low. MgO's was about 3 eV too low, and that of an oxide of Al and Ti 1.5 eV too high. So a change in the barrier for electrons between insulators was no better than predicting none.", "caveats": ["By our own rule, a cell is partly crystallised if its cations' strongest Bragg peak is over half a perfect crystal's. Glassy ones have 0.15 to 0.4 of it, and some lie between.", "The hybrid's gaps of these glasses can miss those of real films by about 2 eV either way. Silica's is 9.9 eV against a measured 8.9 (Afanas'ev and Stesmans, 2000), and MgO's barriers on GaN are 2.3 eV for holes and 0.1 for electrons, against a measured 1.2 and 2.8 (Supardan and colleagues, 2019)."], "quench_ps": 13.8, "partly_crystallised": false, "strongest_bragg_peak_of_the_cations": 0.182, "barriers_ev": {"electrons": -0.193, "holes": 1.974}, "r2scan_gap_at_one_k_point_ev": 1.787, "largest_force_left_ev_angstrom": 0.049, "structure_from_learned_potential": {"lattice_angstrom": [[9.228, 5.328, 0.0], [-9.228, 5.328, 0.0], [0.0, 0.0, 53.463]], "sites_fractional": [["Si", 0.9995, 0.5043, 0.5125], ["Si", 0.1695, 0.8353, 0.5139], ["Si", 0.0013, 0.0025, 0.5138], ["Si", 0.1649, 0.3325, 0.5139], ["Si", 0.3338, 0.665, 0.5129], ["Si", 0.3347, 0.1689, 0.5115], ["Si", 0.4989, 0.4963, 0.5132], ["Si", 0.6652, 0.8312, 0.514], ["Si", 0.5034, 0.0, 0.5129], ["Si", 0.6701, 0.3336, 0.5123], ["Si", 0.832, 0.6649, 0.512], ["Si", 0.8386, 0.1684, 0.5128], ["C", 0.168, 0.6683, 0.5012], ["C", 0.3354, 0.0012, 0.5011], ["C", 0.1665, 0.1679, 0.5011], ["C", 0.3324, 0.4971, 0.5015], ["C", 0.5003, 0.832, 0.501], ["C", 0.5027, 0.3336, 0.5004], ["C", 0.6648, 0.6649, 0.5012], ["C", 0.8332, 0.9988, 0.5015], ["C", 0.6704, 0.167, 0.5011], ["C", 0.8336, 0.5003, 0.5002], ["C", 0.0011, 0.8344, 0.5018], ["C", 0.0021, 0.337, 0.5012], ["Si", 0.1669, 0.6672, 0.4658], ["Si", 0.3335, 0.9999, 0.4657], ["Si", 0.1662, 0.167, 0.4657], ["Si", 0.3329, 0.4992, 0.4659], ["Si", 0.5001, 0.833, 0.4658], ["Si", 0.5007, 0.3337, 0.4654], ["Si", 0.6659, 0.6664, 0.4658], ["Si", 0.833, 0.9994, 0.466], ["Si", 0.6673, 0.1666, 0.4657], ["Si", 0.8333, 0.4999, 0.4652], ["Si", 0.0003, 0.8339, 0.466], ["Si", 0.0006, 0.3341, 0.4657], ["C", 0.1667, 0.5, 0.4538], ["C", 0.3333, 0.8333, 0.4538], ["C", 0.1667, 1.0, 0.4538], ["C", 0.3333, 0.3333, 0.4538], ["C", 0.5, 0.6667, 0.4538], ["C", 0.5, 0.1667, 0.4538], ["C", 0.6667, 0.5, 0.4538], ["C", 0.8333, 0.8333, 0.4538], ["C", 0.6667, 1.0, 0.4538], ["C", 0.8333, 0.3333, 0.4538], ["C", 0.0, 0.6667, 0.4538], ["C", 0.0, 0.1667, 0.4538], ["Si", 0.1667, 0.5, 0.4184], ["Si", 0.3333, 0.8333, 0.4184], ["Si", 0.1667, 1.0, 0.4184], ["Si", 0.3333, 0.3333, 0.4184], ["Si", 0.5, 0.6667, 0.4184], ["Si", 0.5, 0.1667, 0.4184], ["Si", 0.6667, 0.5, 0.4184], ["Si", 0.8333, 0.8333, 0.4184], ["Si", 0.6667, 1.0, 0.4184], ["Si", 0.8333, 0.3333, 0.4184], ["Si", 0.0, 0.6667, 0.4184], ["Si", 0.0, 0.1667, 0.4184], ["C", 0.1667, 0.6667, 0.4066], ["C", 0.3333, 0.0, 0.4066], ["C", 0.1667, 0.1667, 0.4066], ["C", 0.3333, 0.5, 0.4066], ["C", 0.5, 0.8333, 0.4066], ["C", 0.5, 0.3333, 0.4066], ["C", 0.6667, 0.6667, 0.4066], ["C", 0.8333, 0.0, 0.4066], ["C", 0.6667, 0.1667, 0.4066], ["C", 0.8333, 0.5, 0.4066], ["C", 0.0, 0.8333, 0.4066], ["C", 0.0, 0.3333, 0.4066], ["Si", 0.1667, 0.6667, 0.3713], ["Si", 0.3333, 0.0, 0.3713], ["Si", 0.1667, 0.1667, 0.3713], ["Si", 0.3333, 0.5, 0.3713], ["Si", 0.5, 0.8333, 0.3713], ["Si", 0.5, 0.3333, 0.3713], ["Si", 0.6667, 0.6667, 0.3713], ["Si", 0.8333, 0.0, 0.3713], ["Si", 0.6667, 0.1667, 0.3713], ["Si", 0.8333, 0.5, 0.3713], ["Si", 0.0, 0.8333, 0.3713], ["Si", 0.0, 0.3333, 0.3713], ["C", 1.0, 0.5, 0.3596], ["C", 0.1667, 0.8333, 0.3596], ["C", 0.0, 0.0, 0.3596], ["C", 0.1667, 0.3333, 0.3596], ["C", 0.3333, 0.6667, 0.3596], ["C", 0.3333, 0.1667, 0.3596], ["C", 0.5, 0.5, 0.3596], ["C", 0.6667, 0.8333, 0.3596], ["C", 0.5, 1.0, 0.3596], ["C", 0.6667, 0.3333, 0.3596], ["C", 0.8333, 0.6667, 0.3596], ["C", 0.8333, 0.1667, 0.3596], ["Si", 1.0, 0.5, 0.3242], ["Si", 0.1667, 0.8333, 0.3242], ["Si", 0.0, 0.0, 0.3242], ["Si", 0.1667, 0.3333, 0.3242], ["Si", 0.3333, 0.6667, 0.3242], ["Si", 0.3333, 0.1667, 0.3242], ["Si", 0.5, 0.5, 0.3242], ["Si", 0.6667, 0.8333, 0.3242], ["Si", 0.5, 1.0, 0.3242], ["Si", 0.6667, 0.3333, 0.3242], ["Si", 0.8333, 0.6667, 0.3242], ["Si", 0.8333, 0.1667, 0.3242], ["C", 0.1667, 0.6667, 0.3124], ["C", 0.3333, 0.0, 0.3124], ["C", 0.1667, 0.1667, 0.3124], ["C", 0.3333, 0.5, 0.3124], ["C", 0.5, 0.8333, 0.3124], ["C", 0.5, 0.3333, 0.3124], ["C", 0.6667, 0.6667, 0.3124], ["C", 0.8333, 0.0, 0.3124], ["C", 0.6667, 0.1667, 0.3124], ["C", 0.8333, 0.5, 0.3124], ["C", 0.0, 0.8333, 0.3124], ["C", 0.0, 0.3333, 0.3124], ["H", 0.1667, 0.6667, 0.2924], ["H", 0.3333, 0.0, 0.2924], ["H", 0.1667, 0.1667, 0.2924], ["H", 0.3333, 0.5, 0.2924], ["H", 0.5, 0.8333, 0.2924], ["H", 0.5, 0.3333, 0.2924], ["H", 0.6667, 0.6667, 0.2924], ["H", 0.8333, 0.0, 0.2924], ["H", 0.6667, 0.1667, 0.2924], ["H", 0.8333, 0.5, 0.2924], ["H", 0.0, 0.8333, 0.2924], ["H", 0.0, 0.3333, 0.2924], ["Si", 0.9919, 0.4979, 0.9983], ["Si", 0.1663, 0.8286, 0.9981], ["Si", 0.0036, 0.0017, 0.9999], ["Si", 0.1668, 0.3351, 0.999], ["Si", 0.3367, 0.6682, 0.0001], ["Si", 0.3329, 0.1639, 0.9997], ["Si", 0.5034, 0.5005, 0.9992], ["Si", 0.6647, 0.8343, 0.9995], ["Si", 0.4955, 0.9957, 0.9995], ["Si", 0.6663, 0.3323, 0.9986], ["Si", 0.8355, 0.6754, 0.9983], ["Si", 0.8341, 0.1663, 0.0077], ["C", 0.1646, 0.6616, 0.0109], ["C", 0.3317, 0.9972, 0.0118], ["C", 0.1671, 0.169, 0.0115], ["C", 0.3349, 0.4995, 0.0114], ["C", 0.5004, 0.8342, 0.0122], ["C", 0.5009, 0.3324, 0.0112], ["C", 0.6674, 0.6691, 0.0115], ["C", 0.8341, 0.9986, 0.0121], ["C", 0.6657, 0.1655, 0.0116], ["C", 0.8301, 0.5027, 0.0107], ["C", 0.0026, 0.8352, 0.0113], ["C", 0.0001, 0.3351, 0.0119], ["Si", 0.1661, 0.6661, 0.0464], ["Si", 0.3324, 0.9988, 0.0467], ["Si", 0.1673, 0.1671, 0.0468], ["Si", 0.334, 0.4999, 0.0467], ["Si", 0.4994, 0.8329, 0.0471], ["Si", 0.5005, 0.3338, 0.0466], ["Si", 0.6665, 0.6666, 0.0467], ["Si", 0.8333, 0.9985, 0.0479], ["Si", 0.6654, 0.1666, 0.0477], ["Si", 0.8327, 0.5015, 0.0463], ["Si", 0.0009, 0.8334, 0.0466], ["Si", 0.0013, 0.3351, 0.0477], ["C", 0.1667, 0.5, 0.0588], ["C", 0.3333, 0.8333, 0.0588], ["C", 0.1667, 1.0, 0.0588], ["C", 0.3333, 0.3333, 0.0588], ["C", 0.5, 0.6667, 0.0588], ["C", 0.5, 0.1667, 0.0588], ["C", 0.6667, 0.5, 0.0588], ["C", 0.8333, 0.8333, 0.0588], ["C", 0.6667, 1.0, 0.0588], ["C", 0.8333, 0.3333, 0.0588], ["C", 0.0, 0.6667, 0.0588], ["C", 0.0, 0.1667, 0.0588], ["Si", 0.1667, 0.5, 0.0942], ["Si", 0.3333, 0.8333, 0.0942], ["Si", 0.1667, 1.0, 0.0942], ["Si", 0.3333, 0.3333, 0.0942], ["Si", 0.5, 0.6667, 0.0942], ["Si", 0.5, 0.1667, 0.0942], ["Si", 0.6667, 0.5, 0.0942], ["Si", 0.8333, 0.8333, 0.0942], ["Si", 0.6667, 1.0, 0.0942], ["Si", 0.8333, 0.3333, 0.0942], ["Si", 0.0, 0.6667, 0.0942], ["Si", 0.0, 0.1667, 0.0942], ["C", 0.1667, 0.6667, 0.106], ["C", 0.3333, 0.0, 0.106], ["C", 0.1667, 0.1667, 0.106], ["C", 0.3333, 0.5, 0.106], ["C", 0.5, 0.8333, 0.106], ["C", 0.5, 0.3333, 0.106], ["C", 0.6667, 0.6667, 0.106], ["C", 0.8333, 0.0, 0.106], ["C", 0.6667, 0.1667, 0.106], ["C", 0.8333, 0.5, 0.106], ["C", 0.0, 0.8333, 0.106], ["C", 0.0, 0.3333, 0.106], ["Si", 0.1667, 0.6667, 0.1413], ["Si", 0.3333, 0.0, 0.1413], ["Si", 0.1667, 0.1667, 0.1413], ["Si", 0.3333, 0.5, 0.1413], ["Si", 0.5, 0.8333, 0.1413], ["Si", 0.5, 0.3333, 0.1413], ["Si", 0.6667, 0.6667, 0.1413], ["Si", 0.8333, 0.0, 0.1413], ["Si", 0.6667, 0.1667, 0.1413], ["Si", 0.8333, 0.5, 0.1413], ["Si", 0.0, 0.8333, 0.1413], ["Si", 0.0, 0.3333, 0.1413], ["C", 1.0, 0.5, 0.153], ["C", 0.1667, 0.8333, 0.153], ["C", 0.0, 0.0, 0.153], ["C", 0.1667, 0.3333, 0.153], ["C", 0.3333, 0.6667, 0.153], ["C", 0.3333, 0.1667, 0.153], ["C", 0.5, 0.5, 0.153], ["C", 0.6667, 0.8333, 0.153], ["C", 0.5, 1.0, 0.153], ["C", 0.6667, 0.3333, 0.153], ["C", 0.8333, 0.6667, 0.153], ["C", 0.8333, 0.1667, 0.153], ["Si", 1.0, 0.5, 0.1884], ["Si", 0.1667, 0.8333, 0.1884], ["Si", 0.0, 0.0, 0.1884], ["Si", 0.1667, 0.3333, 0.1884], ["Si", 0.3333, 0.6667, 0.1884], ["Si", 0.3333, 0.1667, 0.1884], ["Si", 0.5, 0.5, 0.1884], ["Si", 0.6667, 0.8333, 0.1884], ["Si", 0.5, 1.0, 0.1884], ["Si", 0.6667, 0.3333, 0.1884], ["Si", 0.8333, 0.6667, 0.1884], ["Si", 0.8333, 0.1667, 0.1884], ["C", 0.1667, 0.6667, 0.2002], ["C", 0.3333, 0.0, 0.2002], ["C", 0.1667, 0.1667, 0.2002], ["C", 0.3333, 0.5, 0.2002], ["C", 0.5, 0.8333, 0.2002], ["C", 0.5, 0.3333, 0.2002], ["C", 0.6667, 0.6667, 0.2002], ["C", 0.8333, 0.0, 0.2002], ["C", 0.6667, 0.1667, 0.2002], ["C", 0.8333, 0.5, 0.2002], ["C", 0.0, 0.8333, 0.2002], ["C", 0.0, 0.3333, 0.2002], ["H", 0.1667, 0.6667, 0.2202], ["H", 0.3333, 0.0, 0.2202], ["H", 0.1667, 0.1667, 0.2202], ["H", 0.3333, 0.5, 0.2202], ["H", 0.5, 0.8333, 0.2202], ["H", 0.5, 0.3333, 0.2202], ["H", 0.6667, 0.6667, 0.2202], ["H", 0.8333, 0.0, 0.2202], ["H", 0.6667, 0.1667, 0.2202], ["H", 0.8333, 0.5, 0.2202], ["H", 0.0, 0.8333, 0.2202], ["H", 0.0, 0.3333, 0.2202], ["O", 0.8115, 0.6429, 0.8516], ["N", 0.5665, 0.0936, 0.9128], ["Ca", 0.9618, 0.8392, 0.6193], ["Ca", 0.9082, 0.2731, 0.6196], ["O", 0.9843, 0.047, 0.7085], ["Ca", 0.0537, 0.0843, 0.8929], ["O", 0.2739, 0.4057, 0.7135], ["Ca", 0.7724, 0.8253, 0.6856], ["O", 0.8384, 0.9285, 0.8739], ["O", 0.7209, 0.8066, 0.7294], ["Nb", 0.9995, 0.159, 0.5684], ["Ca", 0.4977, 0.6187, 0.7202], ["O", 0.3656, 0.361, 0.6253], ["O", 0.8582, 0.1756, 0.5434], ["O", 0.2343, 0.2778, 0.8682], ["O", 0.9723, 0.4772, 0.9685], ["O", 0.6617, 0.8189, 0.5444], ["O", 0.6615, 0.4809, 0.5848], ["O", 0.7038, 0.7461, 0.6059], ["Ca", 0.9448, 0.8365, 0.7353], ["O", 0.3796, 0.7361, 0.7017], ["N", 0.5146, 0.5082, 0.9665], ["O", 0.3478, 0.5331, 0.9255], ["O", 0.9903, 0.5171, 0.5433], ["O", 0.6652, 0.9999, 0.6909], ["Ca", 0.6833, 0.151, 0.5694], ["O", 0.4875, 0.1925, 0.8632], ["Ca", 0.0348, 0.2231, 0.6773], ["Ca", 0.6765, 0.9391, 0.8974], ["Ca", 0.1638, 0.5358, 0.9474], ["O", 0.6064, 0.4142, 0.9047], ["O", 0.3277, 0.1595, 0.9697], ["O", 0.4905, 0.4798, 0.5439], ["Ca", 0.82, 0.7157, 0.8895], ["O", 0.2059, 0.4482, 0.6616], ["O", 0.8884, 0.3981, 0.5874], ["O", 0.1198, 0.1818, 0.8121], ["Ca", 0.3082, 0.3083, 0.945], ["Ca", 0.7891, 0.0342, 0.7298], ["Nb", 0.518, 0.6631, 0.9483], ["O", 0.9574, 0.6956, 0.5874], ["Nb", 0.172, 0.1827, 0.6262], ["Ca", 0.3954, 0.3922, 0.6741], ["O", 0.972, 0.1165, 0.6383], ["Ca", 0.2883, 0.1523, 0.8383], ["Ca", 0.3113, 0.432, 0.8326], ["O", 0.3368, 0.6665, 0.5935], ["N", 0.676, 0.3368, 0.5451], ["Ca", 0.147, 0.2066, 0.7363], ["Ca", 0.82, 0.564, 0.6813], ["Ca", 0.1533, 0.5275, 0.6958], ["Ca", 0.3231, 0.9903, 0.9448], ["Ca", 0.4712, 0.1512, 0.6305], ["Nb", 0.8499, 0.8848, 0.9432], ["Ca", 0.7026, 0.134, 0.9495], ["Ca", 0.5065, 0.6478, 0.5705], ["Ca", 0.6976, 0.222, 0.672], ["O", 0.1805, 0.8428, 0.5443], ["Ca", 0.7124, 0.4997, 0.9448], ["N", 0.668, 0.8396, 0.9676], ["Ca", 0.7089, 0.9401, 0.6238], ["O", 0.8986, 0.7685, 0.6572], ["O", 0.6097, 0.589, 0.6883], ["O", 0.4372, 0.3436, 0.8198], ["Nb", 0.4968, 0.2066, 0.8982], ["O", 0.8285, 0.653, 0.5425], ["O", 0.5131, 0.0002, 0.5431], ["O", 0.5092, 0.5964, 0.8547], ["O", 0.2068, 0.1709, 0.6622], ["Nb", 0.4793, 0.8742, 0.6776], ["O", 0.9877, 0.0008, 0.9696], ["Ca", 0.6346, 0.5258, 0.6254], ["O", 0.1149, 0.3077, 0.5975], ["O", 0.9155, 0.3668, 0.686], ["Nb", 0.8514, 0.5257, 0.5688], ["O", 0.2122, 0.0277, 0.6241], ["O", 0.5007, 0.0003, 0.9695], ["O", 0.9489, 0.1625, 0.7621], ["O", 0.16, 0.3444, 0.9689], ["O", 0.6198, 0.3661, 0.6551], ["O", 0.6771, 0.1282, 0.6341], ["O", 0.9769, 0.8739, 0.9195], ["O", 0.3128, 0.1518, 0.9136], ["Nb", 0.5138, 0.3137, 0.5638], ["O", 0.3418, 0.1838, 0.5422], ["Ca", 0.3511, 0.8367, 0.5672], ["Ca", 0.6209, 0.4337, 0.8448], ["N", 0.4666, 0.1605, 0.5855], ["O", 0.1688, 0.8176, 0.9684], ["O", 0.8253, 0.0816, 0.5887], ["O", 0.1479, 0.3249, 0.5451], ["O", 0.6674, 0.315, 0.9685], ["Ca", 0.8334, 0.8213, 0.5687], ["Ca", 0.7381, 0.7859, 0.8387], ["Ca", 0.1255, 0.925, 0.6762], ["O", 0.0048, 0.7449, 0.7043], ["O", 0.05, 0.0467, 0.5936], ["O", 0.3319, 0.6574, 0.5434], ["O", 0.837, 0.9096, 0.8014], ["N", 0.6684, 0.7282, 0.9229], ["N", 0.0087, 0.0217, 0.5461], ["Ca", 0.3309, 0.569, 0.6294], ["O", 0.838, 0.6967, 0.9679], ["Nb", 0.9936, 0.065, 0.7875], ["O", 0.0914, 0.0094, 0.7645], ["Ca", 0.2052, 0.0163, 0.5702], ["Ca", 0.1491, 0.498, 0.5706], ["Ca", 0.4205, 0.4747, 0.8893], ["O", 0.3891, 0.9799, 0.6696], ["O", 0.5105, 0.7832, 0.6506], ["O", 0.3569, 0.6758, 0.9695], ["O", 0.8505, 0.0467, 0.9273]]}, "structure_after_r2scan": {"lattice_angstrom": [[9.228, 5.328, 0.0], [-9.228, 5.328, 0.0], [0.0, 0.0, 53.463]], "sites_fractional": [["Si", 0.9986, 0.5038, 0.5122], ["Si", 0.1689, 0.8344, 0.5135], ["Si", 0.0005, 0.0022, 0.5132], ["Si", 0.1645, 0.3325, 0.5134], ["Si", 0.3329, 0.6646, 0.5126], ["Si", 0.3346, 0.1692, 0.5111], ["Si", 0.4984, 0.4964, 0.513], ["Si", 0.6639, 0.8307, 0.5135], ["Si", 0.5025, 0.9994, 0.5129], ["Si", 0.6695, 0.3331, 0.5121], ["Si", 0.8313, 0.664, 0.5117], ["Si", 0.8375, 0.1678, 0.5124], ["C", 0.1672, 0.6675, 0.5011], ["C", 0.3349, 0.0012, 0.5011], ["C", 0.1663, 0.1679, 0.5009], ["C", 0.3323, 0.4972, 0.5015], ["C", 0.4992, 0.8317, 0.5009], ["C", 0.5026, 0.3338, 0.5004], ["C", 0.6646, 0.6648, 0.5011], ["C", 0.8325, 0.9986, 0.5013], ["C", 0.6695, 0.1665, 0.5012], ["C", 0.8328, 0.4996, 0.5001], ["C", 0.0003, 0.8339, 0.5018], ["C", 0.0013, 0.3366, 0.5011], ["Si", 0.1668, 0.6669, 0.4657], ["Si", 0.3335, 0.9998, 0.4657], ["Si", 0.1661, 0.1669, 0.4655], ["Si", 0.3329, 0.4991, 0.4658], ["Si", 0.4999, 0.8329, 0.4657], ["Si", 0.5009, 0.3337, 0.4653], ["Si", 0.6658, 0.6662, 0.4657], ["Si", 0.8329, 0.9993, 0.4658], ["Si", 0.6671, 0.1665, 0.4656], ["Si", 0.833, 0.4996, 0.4651], ["Si", 0.0002, 0.8337, 0.4659], ["Si", 0.0005, 0.3342, 0.4656], ["C", 0.1667, 0.5, 0.4538], ["C", 0.3333, 0.8333, 0.4538], ["C", 0.1667, 1.0, 0.4538], ["C", 0.3333, 0.3333, 0.4538], ["C", 0.5, 0.6667, 0.4538], ["C", 0.5, 0.1667, 0.4538], ["C", 0.6667, 0.5, 0.4538], ["C", 0.8333, 0.8333, 0.4538], ["C", 0.6667, 1.0, 0.4538], ["C", 0.8333, 0.3333, 0.4538], ["C", 0.0, 0.6667, 0.4538], ["C", 0.0, 0.1667, 0.4538], ["Si", 0.1667, 0.5, 0.4184], ["Si", 0.3333, 0.8333, 0.4184], ["Si", 0.1667, 1.0, 0.4184], ["Si", 0.3333, 0.3333, 0.4184], ["Si", 0.5, 0.6667, 0.4184], ["Si", 0.5, 0.1667, 0.4184], ["Si", 0.6667, 0.5, 0.4184], ["Si", 0.8333, 0.8333, 0.4184], ["Si", 0.6667, 1.0, 0.4184], ["Si", 0.8333, 0.3333, 0.4184], ["Si", 0.0, 0.6667, 0.4184], ["Si", 0.0, 0.1667, 0.4184], ["C", 0.1667, 0.6667, 0.4066], ["C", 0.3333, 0.0, 0.4066], ["C", 0.1667, 0.1667, 0.4066], ["C", 0.3333, 0.5, 0.4066], ["C", 0.5, 0.8333, 0.4066], ["C", 0.5, 0.3333, 0.4066], ["C", 0.6667, 0.6667, 0.4066], ["C", 0.8333, 0.0, 0.4066], ["C", 0.6667, 0.1667, 0.4066], ["C", 0.8333, 0.5, 0.4066], ["C", 0.0, 0.8333, 0.4066], ["C", 0.0, 0.3333, 0.4066], ["Si", 0.1667, 0.6667, 0.3713], ["Si", 0.3333, 0.0, 0.3713], ["Si", 0.1667, 0.1667, 0.3713], ["Si", 0.3333, 0.5, 0.3713], ["Si", 0.5, 0.8333, 0.3713], ["Si", 0.5, 0.3333, 0.3713], ["Si", 0.6667, 0.6667, 0.3713], ["Si", 0.8333, 0.0, 0.3713], ["Si", 0.6667, 0.1667, 0.3713], ["Si", 0.8333, 0.5, 0.3713], ["Si", 0.0, 0.8333, 0.3713], ["Si", 0.0, 0.3333, 0.3713], ["C", 1.0, 0.5, 0.3596], ["C", 0.1667, 0.8333, 0.3596], ["C", 0.0, 0.0, 0.3596], ["C", 0.1667, 0.3333, 0.3596], ["C", 0.3333, 0.6667, 0.3596], ["C", 0.3333, 0.1667, 0.3596], ["C", 0.5, 0.5, 0.3596], ["C", 0.6667, 0.8333, 0.3596], ["C", 0.5, 1.0, 0.3596], ["C", 0.6667, 0.3333, 0.3596], ["C", 0.8333, 0.6667, 0.3596], ["C", 0.8333, 0.1667, 0.3596], ["Si", 1.0, 0.5, 0.3242], ["Si", 0.1667, 0.8333, 0.3242], ["Si", 0.0, 0.0, 0.3242], ["Si", 0.1667, 0.3333, 0.3242], ["Si", 0.3333, 0.6667, 0.3242], ["Si", 0.3333, 0.1667, 0.3242], ["Si", 0.5, 0.5, 0.3242], ["Si", 0.6667, 0.8333, 0.3242], ["Si", 0.5, 1.0, 0.3242], ["Si", 0.6667, 0.3333, 0.3242], ["Si", 0.8333, 0.6667, 0.3242], ["Si", 0.8333, 0.1667, 0.3242], ["C", 0.1667, 0.6667, 0.3124], ["C", 0.3333, 0.0, 0.3124], ["C", 0.1667, 0.1667, 0.3124], ["C", 0.3333, 0.5, 0.3124], ["C", 0.5, 0.8333, 0.3124], ["C", 0.5, 0.3333, 0.3124], ["C", 0.6667, 0.6667, 0.3124], ["C", 0.8333, 0.0, 0.3124], ["C", 0.6667, 0.1667, 0.3124], ["C", 0.8333, 0.5, 0.3124], ["C", 0.0, 0.8333, 0.3124], ["C", 0.0, 0.3333, 0.3124], ["H", 0.1667, 0.6667, 0.2924], ["H", 0.3333, 0.0, 0.2924], ["H", 0.1667, 0.1667, 0.2924], ["H", 0.3333, 0.5, 0.2924], ["H", 0.5, 0.8333, 0.2924], ["H", 0.5, 0.3333, 0.2924], ["H", 0.6667, 0.6667, 0.2924], ["H", 0.8333, 0.0, 0.2924], ["H", 0.6667, 0.1667, 0.2924], ["H", 0.8333, 0.5, 0.2924], ["H", 0.0, 0.8333, 0.2924], ["H", 0.0, 0.3333, 0.2924], ["Si", 0.9898, 0.4964, 0.9985], ["Si", 0.1658, 0.8281, 0.9979], ["Si", 0.0024, 0.0015, 0.9999], ["Si", 0.1655, 0.3354, 0.9994], ["Si", 0.3362, 0.6681, 0.0005], ["Si", 0.3316, 0.1639, 0.9999], ["Si", 0.5024, 0.4997, 0.9995], ["Si", 0.6635, 0.8335, 0.9998], ["Si", 0.4957, 0.996, 0.9996], ["Si", 0.665, 0.3321, 0.9987], ["Si", 0.8348, 0.6749, 0.9984], ["Si", 0.8343, 0.1665, 0.0079], ["C", 0.1636, 0.6611, 0.0108], ["C", 0.3311, 0.9972, 0.0115], ["C", 0.1659, 0.1686, 0.0114], ["C", 0.3344, 0.4997, 0.0115], ["C", 0.4997, 0.8343, 0.0123], ["C", 0.4997, 0.3317, 0.0113], ["C", 0.6669, 0.6685, 0.0115], ["C", 0.8332, 0.9984, 0.012], ["C", 0.6655, 0.1656, 0.0115], ["C", 0.8291, 0.5026, 0.0107], ["C", 0.0022, 0.8351, 0.0111], ["C", 0.9994, 0.3352, 0.0121], ["Si", 0.1657, 0.6657, 0.0463], ["Si", 0.3321, 0.9985, 0.0466], ["Si", 0.167, 0.1669, 0.0467], ["Si", 0.334, 0.4997, 0.0468], ["Si", 0.4993, 0.8328, 0.0471], ["Si", 0.5003, 0.3338, 0.0466], ["Si", 0.6663, 0.6664, 0.0467], ["Si", 0.8332, 0.9986, 0.0479], ["Si", 0.6656, 0.1666, 0.0477], ["Si", 0.8324, 0.5015, 0.0463], ["Si", 0.001, 0.8335, 0.0465], ["Si", 0.001, 0.3347, 0.0478], ["C", 0.1667, 0.5, 0.0588], ["C", 0.3333, 0.8333, 0.0588], ["C", 0.1667, 1.0, 0.0588], ["C", 0.3333, 0.3333, 0.0588], ["C", 0.5, 0.6667, 0.0588], ["C", 0.5, 0.1667, 0.0588], ["C", 0.6667, 0.5, 0.0588], ["C", 0.8333, 0.8333, 0.0588], ["C", 0.6667, 1.0, 0.0588], ["C", 0.8333, 0.3333, 0.0588], ["C", 0.0, 0.6667, 0.0588], ["C", 0.0, 0.1667, 0.0588], ["Si", 0.1667, 0.5, 0.0942], ["Si", 0.3333, 0.8333, 0.0942], ["Si", 0.1667, 1.0, 0.0942], ["Si", 0.3333, 0.3333, 0.0942], ["Si", 0.5, 0.6667, 0.0942], ["Si", 0.5, 0.1667, 0.0942], ["Si", 0.6667, 0.5, 0.0942], ["Si", 0.8333, 0.8333, 0.0942], ["Si", 0.6667, 1.0, 0.0942], ["Si", 0.8333, 0.3333, 0.0942], ["Si", 0.0, 0.6667, 0.0942], ["Si", 0.0, 0.1667, 0.0942], ["C", 0.1667, 0.6667, 0.106], ["C", 0.3333, 0.0, 0.106], ["C", 0.1667, 0.1667, 0.106], ["C", 0.3333, 0.5, 0.106], ["C", 0.5, 0.8333, 0.106], ["C", 0.5, 0.3333, 0.106], ["C", 0.6667, 0.6667, 0.106], ["C", 0.8333, 0.0, 0.106], ["C", 0.6667, 0.1667, 0.106], ["C", 0.8333, 0.5, 0.106], ["C", 0.0, 0.8333, 0.106], ["C", 0.0, 0.3333, 0.106], ["Si", 0.1667, 0.6667, 0.1413], ["Si", 0.3333, 0.0, 0.1413], ["Si", 0.1667, 0.1667, 0.1413], ["Si", 0.3333, 0.5, 0.1413], ["Si", 0.5, 0.8333, 0.1413], ["Si", 0.5, 0.3333, 0.1413], ["Si", 0.6667, 0.6667, 0.1413], ["Si", 0.8333, 0.0, 0.1413], ["Si", 0.6667, 0.1667, 0.1413], ["Si", 0.8333, 0.5, 0.1413], ["Si", 0.0, 0.8333, 0.1413], ["Si", 0.0, 0.3333, 0.1413], ["C", 1.0, 0.5, 0.153], ["C", 0.1667, 0.8333, 0.153], ["C", 0.0, 0.0, 0.153], ["C", 0.1667, 0.3333, 0.153], ["C", 0.3333, 0.6667, 0.153], ["C", 0.3333, 0.1667, 0.153], ["C", 0.5, 0.5, 0.153], ["C", 0.6667, 0.8333, 0.153], ["C", 0.5, 1.0, 0.153], ["C", 0.6667, 0.3333, 0.153], ["C", 0.8333, 0.6667, 0.153], ["C", 0.8333, 0.1667, 0.153], ["Si", 1.0, 0.5, 0.1884], ["Si", 0.1667, 0.8333, 0.1884], ["Si", 0.0, 0.0, 0.1884], ["Si", 0.1667, 0.3333, 0.1884], ["Si", 0.3333, 0.6667, 0.1884], ["Si", 0.3333, 0.1667, 0.1884], ["Si", 0.5, 0.5, 0.1884], ["Si", 0.6667, 0.8333, 0.1884], ["Si", 0.5, 1.0, 0.1884], ["Si", 0.6667, 0.3333, 0.1884], ["Si", 0.8333, 0.6667, 0.1884], ["Si", 0.8333, 0.1667, 0.1884], ["C", 0.1667, 0.6667, 0.2002], ["C", 0.3333, 0.0, 0.2002], ["C", 0.1667, 0.1667, 0.2002], ["C", 0.3333, 0.5, 0.2002], ["C", 0.5, 0.8333, 0.2002], ["C", 0.5, 0.3333, 0.2002], ["C", 0.6667, 0.6667, 0.2002], ["C", 0.8333, 0.0, 0.2002], ["C", 0.6667, 0.1667, 0.2002], ["C", 0.8333, 0.5, 0.2002], ["C", 0.0, 0.8333, 0.2002], ["C", 0.0, 0.3333, 0.2002], ["H", 0.1667, 0.6667, 0.2202], ["H", 0.3333, 0.0, 0.2202], ["H", 0.1667, 0.1667, 0.2202], ["H", 0.3333, 0.5, 0.2202], ["H", 0.5, 0.8333, 0.2202], ["H", 0.5, 0.3333, 0.2202], ["H", 0.6667, 0.6667, 0.2202], ["H", 0.8333, 0.0, 0.2202], ["H", 0.6667, 0.1667, 0.2202], ["H", 0.8333, 0.5, 0.2202], ["H", 0.0, 0.8333, 0.2202], ["H", 0.0, 0.3333, 0.2202], ["O", 0.8019, 0.6422, 0.8509], ["N", 0.5672, 0.0959, 0.9124], ["Ca", 0.9499, 0.837, 0.6177], ["Ca", 0.9172, 0.2832, 0.6213], ["O", 0.9466, 0.0556, 0.7108], ["Ca", 0.0307, 0.0763, 0.894], ["O", 0.229, 0.3945, 0.708], ["Ca", 0.7685, 0.8117, 0.685], ["O", 0.8231, 0.9228, 0.8739], ["O", 0.6879, 0.797, 0.7281], ["Nb", 0.9971, 0.1575, 0.5673], ["Ca", 0.4658, 0.6113, 0.7168], ["O", 0.3482, 0.3487, 0.6282], ["O", 0.857, 0.1745, 0.5432], ["O", 0.2218, 0.2768, 0.8689], ["O", 0.9665, 0.4725, 0.9686], ["O", 0.6595, 0.819, 0.5439], ["O", 0.6593, 0.4779, 0.5853], ["O", 0.6975, 0.7496, 0.6033], ["Ca", 0.9206, 0.8514, 0.7348], ["O", 0.3455, 0.723, 0.6972], ["N", 0.5121, 0.5052, 0.9665], ["O", 0.3421, 0.5343, 0.9259], ["O", 0.9876, 0.515, 0.5431], ["O", 0.6401, 0.9896, 0.6897], ["Ca", 0.6833, 0.1502, 0.5695], ["O", 0.4712, 0.1843, 0.8632], ["Ca", 0.024, 0.2103, 0.6775], ["Ca", 0.6654, 0.9336, 0.8989], ["Ca", 0.1616, 0.5414, 0.9483], ["O", 0.6107, 0.4164, 0.9023], ["O", 0.3259, 0.1599, 0.9698], ["O", 0.4909, 0.48, 0.5439], ["Ca", 0.8058, 0.7087, 0.8895], ["O", 0.1099, 0.4144, 0.6518], ["O", 0.8902, 0.3988, 0.5875], ["O", 0.1009, 0.1926, 0.8116], ["Ca", 0.3007, 0.3062, 0.9459], ["Ca", 0.7484, 0.0231, 0.7299], ["Nb", 0.5143, 0.6603, 0.9491], ["O", 0.9526, 0.6953, 0.5869], ["Nb", 0.1546, 0.1729, 0.6258], ["Ca", 0.4039, 0.3654, 0.6719], ["O", 0.955, 0.0912, 0.6382], ["Ca", 0.273, 0.1511, 0.8399], ["Ca", 0.2943, 0.4297, 0.8342], ["O", 0.3309, 0.6616, 0.5934], ["N", 0.676, 0.3355, 0.5451], ["Ca", 0.108, 0.2175, 0.7363], ["Ca", 0.7946, 0.5491, 0.6817], ["Ca", 0.1197, 0.5141, 0.6895], ["Ca", 0.3265, 0.9941, 0.9456], ["Ca", 0.4645, 0.1498, 0.6289], ["Nb", 0.8445, 0.8788, 0.944], ["Ca", 0.7035, 0.1398, 0.9499], ["Ca", 0.5046, 0.6484, 0.5701], ["Ca", 0.6834, 0.2156, 0.6718], ["O", 0.1793, 0.8401, 0.5439], ["Ca", 0.7122, 0.4996, 0.9449], ["N", 0.6665, 0.8378, 0.9676], ["Ca", 0.6998, 0.9391, 0.6222], ["O", 0.8427, 0.7151, 0.6507], ["O", 0.5838, 0.5777, 0.6874], ["O", 0.4205, 0.341, 0.8213], ["Nb", 0.4962, 0.2074, 0.8979], ["O", 0.8257, 0.6497, 0.5423], ["O", 0.5117, 0.9993, 0.5431], ["O", 0.4985, 0.5921, 0.8555], ["O", 0.1898, 0.1631, 0.6643], ["Nb", 0.4604, 0.8663, 0.6746], ["O", 0.985, 0.0002, 0.9694], ["Ca", 0.651, 0.5464, 0.6263], ["O", 0.1151, 0.3044, 0.5981], ["O", 0.8789, 0.3872, 0.6894], ["Nb", 0.8488, 0.5233, 0.5686], ["O", 0.1937, 0.0142, 0.6274], ["O", 0.5032, 0.0014, 0.9695], ["O", 0.9119, 0.1606, 0.7632], ["O", 0.1573, 0.3469, 0.9693], ["O", 0.5957, 0.3518, 0.6563], ["O", 0.6739, 0.1301, 0.6336], ["O", 0.9658, 0.866, 0.9187], ["O", 0.3185, 0.1581, 0.9142], ["Nb", 0.5137, 0.3148, 0.5635], ["O", 0.3421, 0.1861, 0.5418], ["Ca", 0.3489, 0.8344, 0.5668], ["Ca", 0.6055, 0.4341, 0.8462], ["N", 0.4598, 0.1596, 0.5852], ["O", 0.1694, 0.8155, 0.9681], ["O", 0.8258, 0.0782, 0.5883], ["O", 0.1471, 0.3239, 0.5448], ["O", 0.6639, 0.3153, 0.9685], ["Ca", 0.8302, 0.8194, 0.5672], ["Ca", 0.7255, 0.785, 0.839], ["Ca", 0.1331, 0.9322, 0.6709], ["O", 0.9599, 0.7764, 0.6993], ["O", 0.0583, 0.0508, 0.5934], ["O", 0.3296, 0.6561, 0.5432], ["O", 0.8212, 0.9106, 0.8016], ["N", 0.661, 0.7231, 0.9228], ["N", 0.0078, 0.0208, 0.5458], ["Ca", 0.3013, 0.5442, 0.6278], ["O", 0.8368, 0.6962, 0.9677], ["Nb", 0.972, 0.0719, 0.7878], ["O", 0.0709, 0.0239, 0.7636], ["Ca", 0.2053, 0.0162, 0.5686], ["Ca", 0.1455, 0.4961, 0.5698], ["Ca", 0.4109, 0.4715, 0.8905], ["O", 0.3755, 0.9777, 0.6671], ["O", 0.4878, 0.7741, 0.6477], ["O", 0.3568, 0.6755, 0.9698], ["O", 0.8486, 0.0428, 0.927]]}, "definitions": "The barrier for holes is the channel's valence edge less the insulator's, and that for electrons is the insulator's conduction edge less the channel's. By our own rule, the glass's valence edge passes over one filled level for every 20 anions, which in oxides usually puts it 0.2 to 0.7 eV under the highest, and with nitrogen can put it further. Its conduction edge passes over up to as many empty levels that are spread over fewer than ten atoms.", "run_times": ["r²SCAN and HSE06 on the channel's crystal (8 atoms): 8 s on 16 vCPUs (Intel Xeon).", "melt, quench and vibrations of the glass with PET-MAD, 6 runs (112 atoms): 1,343 to 2,165 s each on 4 vCPUs (AMD EPYC, Intel Xeon).", "r²SCAN relaxation of the glass in the DFT code, 6 runs (112 atoms): 249 to 1,914 s each on 16 vCPUs (AMD EPYC, Intel Xeon).", "levels of the glass in the DFT code, once with HSE06 and twice with dielectric-dependent PBE0, 6 runs (112 atoms): 320 to 601 s each on 16 vCPUs (AMD EPYC, Intel Xeon).", "melt and quench of the insulator on the channel with PET-MAD, 10 runs (280 atoms): 1,275 to 2,240 s each on 16 vCPUs (AMD EPYC).", "r²SCAN relaxation of the stack in the DFT code, 10 runs (376 atoms): 302 to 714 s each on 16 vCPUs (AMD EPYC, Intel Xeon)."]}